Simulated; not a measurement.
{"formula": "YSc2Fe", "space_group": "P2_1/m", "property": "magnetic ground state among collinear orders", "method": {"name": "r²SCAN", "program": "dft", "known_error": "On metals of V to Ni other than oxides and halides in our tests, it told rightly whether a magnet has a net moment or is an antiferromagnet in 82 of 96, made strong magnets' net moments 14% too large on average, and gave moments to 13 of 22 that have no magnetic order. Its competing phases and elements may have used any of our builds. Put on one zero, their energies agreed within 0.13 meV per atom in nine of ten, but about one magnetic run in fifty ended in another state."}, "notes": ["The moments are spins alone, and a site's is that within a sphere whose radius is about 0.4 of its atom's shortest bond.", "A label such as Y2 counts that element's sites, in the structure's order.", "r²SCAN puts the magnetic metals Cr, Fe and Co too low in energy beside many of their compounds, so one that has been made can seem unstable, most of all where that element is among its competing phases.", "Plain r²SCAN's moments in the antiferromagnetic metals that we tested were about right where the measured ones are large, but 1 to 2 μB too high where those are about 2 μB or less. Plain r²SCAN also gives moments, small or large, to many metals that have no magnetic order."], "caution": "Some of these results are doubtful; see the notes after them.", "structure": {"cell": {"a": 5.895, "b": 8.528, "c": 7.368, "beta": 92.69}, "sites": [["Y", "2e", 0.1143, 0.25, 0.0297], ["Y", "2e", 0.3801, 0.25, 0.5398], ["Sc", "4f", 0.1542, 0.5635, 0.3439], ["Sc", "4f", 0.3716, 0.5596, 0.813], ["Fe", "2e", 0.5987, 0.25, 0.8896], ["Fe", "2e", 0.9307, 0.25, 0.3693]], "relaxed_in": "r²SCAN", "starting_structure": "a calculated one from the Alexandria database"}, "values": {"magnetic_order": "antiferromagnetic", "kind_of_order_is_decided_in_this_method": true, "net_moment_μB_per_formula_unit": 0.0, "site_moments_μB": {"Y2": [0.14, -0.14], "Y1": [0.04, -0.04], "Sc1": [0.14, -0.14], "Sc2": [0.13, -0.13], "Fe1": [2.47, -2.47], "Fe2": [2.19, -2.19]}, "list_of_orders": [{"order": "parallel spins on Fe", "energy_meV_per_magnetic_atom": 0}, {"order": "spins opposed in none of the Fe–Fe pairs at 4.09 Å, half at 4.79 Å and all at 5.47 Å", "energy_meV_per_magnetic_atom": 10.3}, {"order": "spins opposed in none of the Fe–Fe pairs at 4.09 Å, half at 4.79 Å and none at 5.47 Å", "energy_meV_per_magnetic_atom": 30}, {"order": "spins opposed in half of the Fe–Fe pairs at 4.09 Å, none at 4.79 Å and half at 5.47 Å", "energy_meV_per_magnetic_atom": 32}, {"order": "the ground state's order (spins opposed in half of the Fe–Fe pairs at 4.09 Å, all at 4.79 Å and half at 5.47 Å)", "energy_meV_per_magnetic_atom": 32}, {"order": "spins opposed in all of the Fe–Fe pairs at 4.09 Å, all at 4.79 Å and all at 5.47 Å", "energy_meV_per_magnetic_atom": 53}]}, "ground_state": {"method": "r²SCAN", "program": "dft", "energy_above_hull_meV_per_atom": 142}, "notes_on_the_results": {"notes": ["By their coarse meshes of k-points, the list's energies can be several meV off.", "The crystal's relaxation began in space group Pnma with 16 atoms in the primitive cell, and didn't keep that symmetry.", "Spins are parallel out to 3.96 Å, and opposed in all of the Fe1–Fe2 pairs at 4.39 Å and in all of the Fe1–Fe1 pairs at 4.73 Å.", "This is the lowest state found from 14 collinear starts. The list's distances and energies, per Fe, are from rougher runs with fewer k-points, on the structure relaxed from parallel spins. With the two compared states relaxed and with the full k-points, this state lies 18.3 meV per Fe below the state whose large Fe spins are parallel. The list leaves out further states, from +33 up.", "By our own fit to the orders' energies, the couplings compete. So a non-collinear order, which this search leaves out, may be lower.", "This order ends lower than in the list, after a relaxation that strains the crystal by up to 2.8% and shifts atoms by up to 0.19 Å."]}}